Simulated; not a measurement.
{"material": "amorphous Al₀.₇Si₀.₃O₁.₆₅ on Ge", "family": "amorphous insulators on silicon, germanium and other cubic channels", "design": {"channel": "Ge", "host": "Al", "guest": "Si", "share": 0.3, "nitrogen": 0}, "what": "one periodic stack of amorphous Al₀.₇Si₀.₃O₁.₆₅ and Ge(001), with two interfaces", "formula": "Al40Ge88O110Si17", "method": "A stack is periodic, with two abrupt interfaces on Ge(001), and has no native oxide, interlayer, hydrogen or fixed charge. The insulator has just enough extra anions to take the electrons of the faces' cut bonds. The insulator was melted and quenched between the faces by the learned potential PET-MAD, with every mass set to 25 u, under restraints that keep the channel whole, its back bonds free of anions, the anions apart and the film unpolarised. Then r²SCAN relaxed it for up to about eight steps at one k-point, with the channel's inner planes held, and lined up the two sides by the potentials at their atoms. The insulator's edges are medians over 6 cells of the glass alone, which PET-MAD quenched and r²SCAN relaxed. They are from PBE0 with 1/ε∞ of exact exchange, in one snapshot of PET-MAD's zero-point and 300 K vibrations. The channel's edges are HSE06's at r²SCAN's lattice, with the valence edge raised as spin–orbit coupling raises r²SCAN's. The code is our DFT code, but for the channel's lattice and spin–orbit shift and the glass's ε∞, which are VASP's.", "check_against_measurements": {"summary": "This method failed its check, against internal photoemission from one group on 12 channels and photoemission from seven groups on silicon. Between channels, a change in the insulator's conduction edge over the channel's valence edge was 0.68 eV off (root mean square), where 0.5 was allowed and predicting no change gives 0.70. A change of insulator was 0.69 eV off for electrons, against 0.64, and 0.87 for holes, against 0.92. Without silica, both were about twice as far off as predicting no change. Against internal photoemission, the conduction edges of insulators other than silica lay 0.5 eV too low on silicon, on average, and 0.5 eV too high on germanium. Barriers for holes were 0.7 eV too high on average, and Al₂O₃'s and HfO₂'s on silicon 0.9 to 2.3 eV too high. Nine of the alloy channels weren't compared, SiGe among them. The channel's gap, which the barrier for electrons subtracts, is unchecked, as are the density, the permittivity and the bonds.", "properties": {}}, "caveats": ["The potential feels no long-range field, and it sets where the ions near the interface end up, and so the interface's dipole. Melting eight pairs again in r²SCAN moved their mean barriers by up to 0.7 eV, and the standard errors leave that out.", "A stack has a gap if r²SCAN gives it over 0.3 eV at its one k-point. The others are averaged in, and the mean is unsound if they are the majority.", "By our own rule, a cell is partly crystallised if its cations' strongest Bragg peak is over half a perfect crystal's. Glassy ones have 0.15 to 0.4 of it, and some lie between.", "The hybrid's gaps of these glasses can miss those of real films by about 2 eV either way. Silica's is 9.9 eV against a measured 8.9 (Afanas'ev and Stesmans, 2000)."], "against_photoemission": "This very pair wasn't compared. In the check's Al₂O₃ on Ge, the insulator's conduction edge over the channel's valence edge is 0.58 eV above one group's measured value, and the barrier for holes is 0.48 eV above what follows from that group's gap of the insulator. This design may miss by another amount.", "this_stack": {"electron_barrier_ev": 5.126, "hole_barrier_ev": 2.123, "r2scan_gap_at_one_k_point_ev": 0.063}, "mean_of_all_stacks": {"electron_barrier_ev": 3.551, "hole_barrier_ev": 3.696, "percent_with_a_gap": 90.0}, "partly_crystallised": false, "strongest_bragg_peak_of_the_cations": 0.15, "mean_atom_of_the_channel_faces": {"bonds_to_insulator_anions": 1.875, "bonds_to_insulator_cations": 0.0, "bonds_along_the_face": 0.125, "share_with_under_four_bonds": 0.062}, "largest_force_left_ev_angstrom": 0.939, "quench_ps": 13.8, "structure_from_learned_potential": {"lattice_angstrom": [[11.361, 0.0, 0.0], [0.0, 11.361, 0.0], [0.0, 0.0, 33.604]], "sites_fractional": [["Ge", 0.9611, 0.9893, 0.4272], ["Ge", 0.2993, 0.2832, 0.4364], ["Ge", 0.0328, 0.5191, 0.4195], ["Ge", 0.2305, 0.7375, 0.4104], ["Ge", 0.5346, 0.0166, 0.4204], ["Ge", 0.7242, 0.2448, 0.4255], ["Ge", 0.4269, 0.4946, 0.4296], ["Ge", 0.7723, 0.7586, 0.421], ["Ge", 0.1406, 0.3684, 0.381], ["Ge", 0.3756, 0.1314, 0.3856], ["Ge", 0.1118, 0.8901, 0.3813], ["Ge", 0.3713, 0.6228, 0.3736], ["Ge", 0.6062, 0.393, 0.3888], ["Ge", 0.8672, 0.1375, 0.3817], ["Ge", 0.6319, 0.8712, 0.3785], ["Ge", 0.8831, 0.6227, 0.379], ["Ge", 0.0038, 0.2511, 0.3398], ["Ge", 0.2512, 0.0063, 0.3408], ["Ge", 0.0007, 0.7539, 0.3376], ["Ge", 0.2468, 0.4952, 0.3353], ["Ge", 0.5004, 0.2559, 0.3413], ["Ge", 0.754, 0.002, 0.338], ["Ge", 0.5034, 0.751, 0.3374], ["Ge", 0.7459, 0.4983, 0.3413], ["Ge", 0.125, 0.125, 0.2958], ["Ge", 0.375, 0.375, 0.2958], ["Ge", 0.125, 0.625, 0.2958], ["Ge", 0.375, 0.875, 0.2958], ["Ge", 0.625, 0.125, 0.2958], ["Ge", 0.875, 0.375, 0.2958], ["Ge", 0.625, 0.625, 0.2958], ["Ge", 0.875, 0.875, 0.2958], ["Ge", 0.0, 0.0, 0.2536], ["Ge", 0.25, 0.25, 0.2536], ["Ge", 0.0, 0.5, 0.2536], ["Ge", 0.25, 0.75, 0.2536], ["Ge", 0.5, 0.0, 0.2536], ["Ge", 0.75, 0.25, 0.2536], ["Ge", 0.5, 0.5, 0.2536], ["Ge", 0.75, 0.75, 0.2536], ["Ge", 0.125, 0.375, 0.2113], ["Ge", 0.375, 0.125, 0.2113], ["Ge", 0.125, 0.875, 0.2113], ["Ge", 0.375, 0.625, 0.2113], ["Ge", 0.625, 0.375, 0.2113], ["Ge", 0.875, 0.125, 0.2113], ["Ge", 0.625, 0.875, 0.2113], ["Ge", 0.875, 0.625, 0.2113], ["Ge", 0.0, 0.25, 0.169], ["Ge", 0.25, 0.0, 0.169], ["Ge", 0.0, 0.75, 0.169], ["Ge", 0.25, 0.5, 0.169], ["Ge", 0.5, 0.25, 0.169], ["Ge", 0.75, 0.0, 0.169], ["Ge", 0.5, 0.75, 0.169], ["Ge", 0.75, 0.5, 0.169], ["Ge", 0.125, 0.125, 0.1268], ["Ge", 0.375, 0.375, 0.1268], ["Ge", 0.125, 0.625, 0.1268], ["Ge", 0.375, 0.875, 0.1268], ["Ge", 0.625, 0.125, 0.1268], ["Ge", 0.875, 0.375, 0.1268], ["Ge", 0.625, 0.625, 0.1268], ["Ge", 0.875, 0.875, 0.1268], ["Ge", 0.0059, 0.9949, 0.0848], ["Ge", 0.2517, 0.2493, 0.082], ["Ge", 0.0073, 0.4965, 0.0842], ["Ge", 0.2494, 0.7526, 0.0865], ["Ge", 0.5028, 0.997, 0.0832], ["Ge", 0.755, 0.2456, 0.0876], ["Ge", 0.5007, 0.504, 0.0839], ["Ge", 0.7509, 0.7487, 0.0826], ["Ge", 0.1374, 0.3815, 0.038], ["Ge", 0.376, 0.1208, 0.04], ["Ge", 0.1496, 0.8916, 0.0429], ["Ge", 0.3843, 0.6451, 0.0432], ["Ge", 0.6355, 0.3752, 0.0486], ["Ge", 0.8845, 0.1283, 0.0461], ["Ge", 0.628, 0.8734, 0.0377], ["Ge", 0.8842, 0.624, 0.0436], ["Ge", 0.9812, 0.2732, 0.0027], ["Ge", 0.3244, 0.9825, 0.9848], ["Ge", 0.0365, 0.7348, 0.0086], ["Ge", 0.255, 0.5362, 0.9992], ["Ge", 0.5359, 0.2339, 0.0069], ["Ge", 0.747, 0.0229, 0.0028], ["Ge", 0.4556, 0.8076, 0.9973], ["Ge", 0.7701, 0.4816, 0.0057], ["Si", 0.4778, 0.402, 0.7075], ["O", 0.001, 0.1382, 0.8756], ["O", 0.2425, 0.9587, 0.7563], ["O", 0.299, 0.5858, 0.8861], ["Al", 0.9516, 0.2196, 0.9151], ["O", 0.5251, 0.9243, 0.4612], ["O", 0.3916, 0.5802, 0.7957], ["O", 0.7976, 0.0926, 0.6666], ["Al", 0.6553, 0.0935, 0.5509], ["O", 0.3613, 0.1491, 0.7891], ["O", 0.8829, 0.8566, 0.6769], ["O", 0.2458, 0.9232, 0.6857], ["O", 0.0205, 0.0106, 0.6495], ["Al", 0.1889, 0.8329, 0.7319], ["O", 0.1937, 0.5961, 0.6362], ["Si", 0.3229, 0.7029, 0.7955], ["Al", 0.9422, 0.8868, 0.6231], ["O", 0.9235, 0.5203, 0.6122], ["O", 0.5725, 0.2095, 0.8234], ["O", 0.0847, 0.8056, 0.6317], ["O", 0.6458, 0.809, 0.8584], ["Al", 0.7297, 0.3228, 0.705], ["O", 0.6, 0.9545, 0.5376], ["O", 0.8473, 0.3883, 0.6849], ["O", 0.812, 0.3737, 0.5492], ["O", 0.0511, 0.7801, 0.7255], ["O", 0.4193, 0.0427, 0.8649], ["O", 0.5029, 0.3173, 0.9646], ["O", 0.5694, 0.1695, 0.9088], ["Al", 0.0875, 0.1444, 0.4951], ["O", 0.8052, 0.9864, 0.8758], ["O", 0.3648, 0.2559, 0.5493], ["Si", 0.1191, 0.7231, 0.5258], ["Si", 0.1791, 0.6596, 0.8687], ["O", 0.8732, 0.3777, 0.9866], ["O", 0.5812, 0.7779, 0.7008], ["Si", 0.0972, 0.2846, 0.792], ["O", 0.8623, 0.8768, 0.4393], ["O", 0.6862, 0.5405, 0.9686], ["O", 0.7247, 0.2943, 0.7566], ["O", 0.4634, 0.6273, 0.6481], ["O", 0.3099, 0.7918, 0.4512], ["O", 0.1628, 0.8569, 0.5318], ["O", 0.0012, 0.9745, 0.5667], ["Al", 0.0743, 0.4128, 0.8755], ["Al", 0.8362, 0.2621, 0.5166], ["O", 0.801, 0.5293, 0.8864], ["Si", 0.3258, 0.2339, 0.7535], ["O", 0.5883, 0.337, 0.6881], ["O", 0.609, 0.4715, 0.8035], ["Si", 0.9529, 0.0093, 0.8701], ["O", 0.2025, 0.6937, 0.8239], ["O", 0.3324, 0.4925, 0.591], ["Al", 0.7903, 0.3578, 0.8812], ["O", 0.6264, 0.7478, 0.5925], ["Al", 0.9769, 0.04, 0.7852], ["Si", 0.4363, 0.1839, 0.5161], ["Al", 0.7093, 0.0086, 0.7775], ["O", 0.7982, 0.9906, 0.954], ["O", 0.8437, 0.686, 0.8204], ["O", 0.9932, 0.2557, 0.5122], ["Al", 0.2465, 0.6313, 0.5875], ["Al", 0.7674, 0.7265, 0.7766], ["O", 0.0037, 0.71, 0.4994], ["O", 0.7799, 0.323, 0.831], ["O", 0.5895, 0.9616, 0.9153], ["O", 0.6422, 0.1318, 0.9883], ["O", 0.6799, 0.9792, 0.7285], ["O", 0.9836, 0.7957, 0.9631], ["O", 0.2823, 0.7283, 0.7508], ["Al", 0.8502, 0.5222, 0.661], ["O", 0.7704, 0.8751, 0.7948], ["Si", 0.9326, 0.745, 0.7031], ["O", 0.6049, 0.963, 0.655], ["O", 0.2065, 0.3063, 0.7616], ["O", 0.0547, 0.5767, 0.8702], ["Al", 0.4096, 0.6408, 0.9207], ["Al", 0.083, 0.3723, 0.4951], ["O", 0.6469, 0.391, 0.9056], ["Al", 0.8041, 0.8357, 0.8447], ["O", 0.0186, 0.1962, 0.9608], ["O", 0.9998, 0.4646, 0.4661], ["O", 0.1949, 0.9351, 0.9635], ["O", 0.4371, 0.7986, 0.5145], ["O", 0.9665, 0.0146, 0.7357], ["O", 0.3108, 0.1493, 0.7138], ["O", 0.8857, 0.7675, 0.8861], ["O", 0.393, 0.06, 0.9451], ["O", 0.3689, 0.4236, 0.6781], ["O", 0.1632, 0.2542, 0.4652], ["O", 0.9883, 0.0303, 0.4791], ["O", 0.9735, 0.3321, 0.7742], ["Si", 0.5347, 0.3088, 0.9171], ["O", 0.4325, 0.3298, 0.7463], ["Al", 0.858, 0.8449, 0.9318], ["Al", 0.7673, 0.7842, 0.5784], ["Al", 0.6393, 0.3276, 0.8026], ["O", 0.8035, 0.1111, 0.5307], ["O", 0.6588, 0.1213, 0.6009], ["Al", 0.8942, 0.9846, 0.5289], ["O", 0.8201, 0.8505, 0.5295], ["O", 0.5538, 0.6317, 0.9031], ["O", 0.2445, 0.6587, 0.5117], ["O", 0.4544, 0.7755, 0.9438], ["O", 0.7903, 0.2911, 0.468], ["O", 0.1421, 0.6371, 0.9859], ["Al", 0.8405, 0.5053, 0.5694], ["Si", 0.3188, 0.0077, 0.7194], ["O", 0.9926, 0.9435, 0.9114], ["O", 0.7562, 0.6835, 0.465], ["O", 0.4073, 0.2442, 0.4722], ["O", 0.9425, 0.3615, 0.8948], ["Al", 0.9137, 0.0113, 0.6887], ["O", 0.1037, 0.6534, 0.5685], ["Si", 0.3585, 0.7106, 0.4879], ["O", 0.7928, 0.9363, 0.6065], ["O", 0.7965, 0.6327, 0.5461], ["Al", 0.1578, 0.9367, 0.6428], ["O", 0.1652, 0.3941, 0.9161], ["O", 0.3485, 0.5284, 0.9547], ["Si", 0.713, 0.0328, 0.6331], ["O", 0.4322, 0.5936, 0.4718], ["O", 0.5294, 0.5352, 0.7234], ["Al", 0.7189, 0.0713, 0.9122], ["O", 0.3526, 0.7366, 0.5873], ["O", 0.179, 0.4209, 0.5296], ["Si", 0.4918, 0.9311, 0.5087], ["Al", 0.4725, 0.0974, 0.8184], ["Al", 0.1035, 0.8598, 0.9319], ["O", 0.1735, 0.0869, 0.5304], ["Al", 0.6777, 0.5491, 0.917], ["Al", 0.8997, 0.628, 0.8641], ["Al", 0.5319, 0.571, 0.7773], ["O", 0.4069, 0.7986, 0.8182], ["O", 0.0754, 0.1465, 0.7995], ["O", 0.5696, 0.9812, 0.8021], ["O", 0.6434, 0.1158, 0.4373], ["O", 0.9009, 0.7485, 0.6022], ["O", 0.42, 0.3556, 0.8954], ["O", 0.1443, 0.6235, 0.4313], ["O", 0.8332, 0.6961, 0.7329], ["Al", 0.6045, 0.7959, 0.9094], ["O", 0.71, 0.5806, 0.6617], ["O", 0.5744, 0.1961, 0.524], ["Al", 0.3032, 0.4386, 0.91], ["O", 0.2201, 0.9836, 0.5986], ["O", 0.4018, 0.0431, 0.5134], ["O", 0.1264, 0.3581, 0.8323], ["Al", 0.4887, 0.7208, 0.6065], ["O", 0.7241, 0.7694, 0.9401], ["Al", 0.5557, 0.827, 0.8138], ["Al", 0.0253, 0.6588, 0.6219], ["Al", 0.8479, 0.2617, 0.7878], ["Si", 0.4781, 0.0519, 0.9067], ["Si", 0.5818, 0.9192, 0.7004], ["Al", 0.334, 0.5326, 0.6459], ["Si", 0.1461, 0.9763, 0.5586], ["Al", 0.2957, 0.3837, 0.5577], ["O", 0.4541, 0.9673, 0.716], ["O", 0.1701, 0.7631, 0.9005], ["O", 0.8275, 0.1064, 0.7914], ["O", 0.9734, 0.9416, 0.8288], ["O", 0.9593, 0.6342, 0.6728], ["O", 0.6121, 0.7082, 0.7826], ["Al", 0.586, 0.6351, 0.6833], ["O", 0.7953, 0.2076, 0.9111], ["Al", 0.8497, 0.7135, 0.5057]]}, "structure_after_r2scan": {"lattice_angstrom": [[11.361, 0.0, 0.0], [0.0, 11.361, 0.0], [0.0, 0.0, 33.604]], "sites_fractional": [["Ge", 0.9483, 0.9906, 0.4292], ["Ge", 0.262, 0.2534, 0.4326], ["Ge", 0.0278, 0.5257, 0.4172], ["Ge", 0.2283, 0.7412, 0.4104], ["Ge", 0.5291, 0.0137, 0.4205], ["Ge", 0.7098, 0.2561, 0.4218], ["Ge", 0.3975, 0.5059, 0.4427], ["Ge", 0.7653, 0.7536, 0.4187], ["Ge", 0.1472, 0.3793, 0.3823], ["Ge", 0.3693, 0.1204, 0.385], ["Ge", 0.1061, 0.8917, 0.3806], ["Ge", 0.386, 0.6272, 0.3763], ["Ge", 0.5904, 0.4127, 0.3856], ["Ge", 0.8647, 0.1427, 0.3821], ["Ge", 0.6297, 0.8739, 0.3779], ["Ge", 0.8771, 0.6206, 0.3763], ["Ge", 0.0082, 0.2528, 0.3408], ["Ge", 0.2474, 0.0016, 0.3393], ["Ge", 0.9988, 0.7526, 0.3375], ["Ge", 0.2573, 0.5032, 0.3369], ["Ge", 0.4983, 0.2542, 0.3421], ["Ge", 0.7555, 0.0034, 0.3385], ["Ge", 0.5038, 0.7542, 0.3363], ["Ge", 0.7432, 0.4934, 0.3391], ["Ge", 0.125, 0.125, 0.2958], ["Ge", 0.375, 0.375, 0.2958], ["Ge", 0.125, 0.625, 0.2958], ["Ge", 0.375, 0.875, 0.2958], ["Ge", 0.625, 0.125, 0.2958], ["Ge", 0.875, 0.375, 0.2958], ["Ge", 0.625, 0.625, 0.2958], ["Ge", 0.875, 0.875, 0.2958], ["Ge", 0.0, 0.0, 0.2536], ["Ge", 0.25, 0.25, 0.2536], ["Ge", 0.0, 0.5, 0.2536], ["Ge", 0.25, 0.75, 0.2536], ["Ge", 0.5, 0.0, 0.2536], ["Ge", 0.75, 0.25, 0.2536], ["Ge", 0.5, 0.5, 0.2536], ["Ge", 0.75, 0.75, 0.2536], ["Ge", 0.125, 0.375, 0.2113], ["Ge", 0.375, 0.125, 0.2113], ["Ge", 0.125, 0.875, 0.2113], ["Ge", 0.375, 0.625, 0.2113], ["Ge", 0.625, 0.375, 0.2113], ["Ge", 0.875, 0.125, 0.2113], ["Ge", 0.625, 0.875, 0.2113], ["Ge", 0.875, 0.625, 0.2113], ["Ge", 0.0, 0.25, 0.169], ["Ge", 0.25, 0.0, 0.169], ["Ge", 0.0, 0.75, 0.169], ["Ge", 0.25, 0.5, 0.169], ["Ge", 0.5, 0.25, 0.169], ["Ge", 0.75, 0.0, 0.169], ["Ge", 0.5, 0.75, 0.169], ["Ge", 0.75, 0.5, 0.169], ["Ge", 0.125, 0.125, 0.1268], ["Ge", 0.375, 0.375, 0.1268], ["Ge", 0.125, 0.625, 0.1268], ["Ge", 0.375, 0.875, 0.1268], ["Ge", 0.625, 0.125, 0.1268], ["Ge", 0.875, 0.375, 0.1268], ["Ge", 0.625, 0.625, 0.1268], ["Ge", 0.875, 0.875, 0.1268], ["Ge", 0.0025, 0.0014, 0.0831], ["Ge", 0.2485, 0.2487, 0.0822], ["Ge", 0.006, 0.4932, 0.0845], ["Ge", 0.2525, 0.7528, 0.0842], ["Ge", 0.5028, 0.9952, 0.0834], ["Ge", 0.7522, 0.2468, 0.0878], ["Ge", 0.5005, 0.5015, 0.0843], ["Ge", 0.7492, 0.7477, 0.0834], ["Ge", 0.1287, 0.3736, 0.037], ["Ge", 0.3696, 0.114, 0.0406], ["Ge", 0.1196, 0.8663, 0.0393], ["Ge", 0.3806, 0.6342, 0.042], ["Ge", 0.6252, 0.3659, 0.0474], ["Ge", 0.8755, 0.1293, 0.0443], ["Ge", 0.6253, 0.8679, 0.038], ["Ge", 0.8638, 0.6047, 0.0453], ["Ge", 0.9719, 0.2691, 0.0002], ["Ge", 0.3279, 0.965, 0.9878], ["Ge", 0.0104, 0.7068, 0.0088], ["Ge", 0.2432, 0.5287, 0.0001], ["Ge", 0.5257, 0.2241, 0.0065], ["Ge", 0.7382, 0.0184, 0.0029], ["Ge", 0.458, 0.7916, 0.998], ["Ge", 0.7566, 0.467, 0.0033], ["Si", 0.4768, 0.3845, 0.7034], ["O", 0.9881, 0.119, 0.8764], ["O", 0.2162, 0.9498, 0.7561], ["O", 0.2881, 0.571, 0.8867], ["Al", 0.9328, 0.205, 0.9136], ["O", 0.5244, 0.9332, 0.4644], ["O", 0.3781, 0.5728, 0.7935], ["O", 0.7675, 0.1243, 0.6747], ["Al", 0.6229, 0.1259, 0.5543], ["O", 0.3602, 0.1285, 0.7834], ["O", 0.852, 0.8618, 0.6784], ["O", 0.2226, 0.9128, 0.6858], ["O", 0.99, 0.0169, 0.6533], ["Al", 0.1671, 0.8221, 0.731], ["O", 0.2011, 0.6027, 0.6491], ["Si", 0.3089, 0.6955, 0.797], ["Al", 0.9068, 0.9038, 0.6238], ["O", 0.8899, 0.5295, 0.6086], ["O", 0.5579, 0.2033, 0.8226], ["O", 0.0462, 0.8113, 0.6305], ["O", 0.6368, 0.7917, 0.8584], ["Al", 0.7299, 0.2756, 0.6993], ["O", 0.5624, 0.9889, 0.5421], ["O", 0.8287, 0.3784, 0.6818], ["O", 0.7749, 0.3814, 0.5464], ["O", 0.0265, 0.7778, 0.7236], ["O", 0.4035, 0.0333, 0.8627], ["O", 0.4886, 0.3067, 0.9642], ["O", 0.546, 0.1531, 0.9102], ["Al", 0.0564, 0.142, 0.4982], ["O", 0.8006, 0.9602, 0.8803], ["O", 0.3388, 0.2769, 0.5453], ["Si", 0.0952, 0.7235, 0.5307], ["Si", 0.1685, 0.6483, 0.8717], ["O", 0.8668, 0.3739, 0.9828], ["O", 0.5671, 0.779, 0.6934], ["Si", 0.0914, 0.2651, 0.7939], ["O", 0.8585, 0.8692, 0.4359], ["O", 0.675, 0.5284, 0.966], ["O", 0.7199, 0.2629, 0.7534], ["O", 0.4525, 0.6222, 0.6446], ["O", 0.2906, 0.81, 0.452], ["O", 0.1259, 0.8601, 0.537], ["O", 0.9667, 0.9855, 0.5691], ["Al", 0.0616, 0.3992, 0.8763], ["Al", 0.8089, 0.2692, 0.5151], ["O", 0.7848, 0.5116, 0.8848], ["Si", 0.3175, 0.2212, 0.7509], ["O", 0.5873, 0.314, 0.6871], ["O", 0.5985, 0.4562, 0.795], ["Si", 0.9486, 0.9875, 0.8724], ["O", 0.1921, 0.6877, 0.8274], ["O", 0.2981, 0.503, 0.5909], ["Al", 0.7737, 0.3414, 0.8782], ["O", 0.588, 0.7705, 0.5906], ["Al", 0.9684, 0.0261, 0.7881], ["Si", 0.4132, 0.2127, 0.5112], ["Al", 0.7024, 0.9937, 0.7792], ["O", 0.7892, 0.9843, 0.9544], ["O", 0.8323, 0.6675, 0.8205], ["O", 0.9666, 0.2605, 0.5127], ["Al", 0.2174, 0.6476, 0.6006], ["Al", 0.7531, 0.7092, 0.7772], ["O", 0.9777, 0.7032, 0.5052], ["O", 0.7652, 0.313, 0.8278], ["O", 0.5735, 0.9476, 0.9136], ["O", 0.6279, 0.1198, 0.9869], ["O", 0.6644, 0.97, 0.7302], ["O", 0.9658, 0.7809, 0.9647], ["O", 0.2599, 0.7233, 0.7534], ["Al", 0.8287, 0.5143, 0.6599], ["O", 0.7608, 0.8578, 0.7954], ["Si", 0.9056, 0.7452, 0.702], ["O", 0.5805, 0.9899, 0.6587], ["O", 0.1998, 0.2904, 0.7635], ["O", 0.0443, 0.5647, 0.8718], ["Al", 0.3978, 0.6272, 0.9216], ["Al", 0.0571, 0.3701, 0.4919], ["O", 0.6288, 0.3725, 0.9034], ["Al", 0.7964, 0.8171, 0.8451], ["O", 0.0026, 0.1849, 0.959], ["O", 0.9805, 0.4605, 0.4605], ["O", 0.1771, 0.9026, 0.9824], ["O", 0.4014, 0.8337, 0.5179], ["O", 0.9419, 0.0142, 0.7385], ["O", 0.2905, 0.1376, 0.7115], ["O", 0.8756, 0.7488, 0.8872], ["O", 0.3605, 0.0237, 0.9406], ["O", 0.3747, 0.4009, 0.6712], ["O", 0.1291, 0.2371, 0.4629], ["O", 0.9558, 0.0314, 0.4815], ["O", 0.967, 0.3077, 0.7752], ["Si", 0.5155, 0.2934, 0.9164], ["O", 0.4216, 0.318, 0.7422], ["Al", 0.8444, 0.8361, 0.9309], ["Al", 0.7269, 0.7796, 0.5739], ["Al", 0.6287, 0.3122, 0.7972], ["O", 0.7706, 0.1237, 0.5321], ["O", 0.6327, 0.155, 0.6048], ["Al", 0.8545, 0.9933, 0.5334], ["O", 0.7841, 0.857, 0.5286], ["O", 0.5407, 0.6171, 0.9027], ["O", 0.2193, 0.6743, 0.5118], ["O", 0.4454, 0.761, 0.9447], ["O", 0.7725, 0.296, 0.4656], ["O", 0.1301, 0.629, 0.9855], ["Al", 0.7992, 0.5099, 0.5683], ["Si", 0.2978, 0.9971, 0.7199], ["O", 0.9951, 0.9254, 0.9135], ["O", 0.7432, 0.6831, 0.4633], ["O", 0.3773, 0.2804, 0.4678], ["O", 0.9268, 0.3449, 0.892], ["Al", 0.8845, 0.015, 0.6925], ["O", 0.0811, 0.6541, 0.5743], ["Si", 0.3331, 0.7369, 0.4917], ["O", 0.7708, 0.9764, 0.6116], ["O", 0.7579, 0.6396, 0.5452], ["Al", 0.1249, 0.9374, 0.646], ["O", 0.1478, 0.3841, 0.9183], ["O", 0.3353, 0.5164, 0.9554], ["Si", 0.6847, 0.0641, 0.6369], ["O", 0.4182, 0.6276, 0.4762], ["O", 0.5169, 0.5249, 0.7187], ["Al", 0.7044, 0.0543, 0.9124], ["O", 0.32, 0.7529, 0.5907], ["O", 0.1571, 0.4295, 0.5224], ["Si", 0.4674, 0.9585, 0.509], ["Al", 0.4643, 0.0861, 0.817], ["Al", 0.0938, 0.8379, 0.9386], ["O", 0.1473, 0.0868, 0.5324], ["Al", 0.6604, 0.5269, 0.9147], ["Al", 0.8876, 0.6106, 0.8645], ["Al", 0.5161, 0.5596, 0.7728], ["O", 0.3967, 0.7881, 0.8193], ["O", 0.0749, 0.1259, 0.8019], ["O", 0.5636, 0.9682, 0.8042], ["O", 0.6291, 0.1265, 0.4319], ["O", 0.8562, 0.7689, 0.6008], ["O", 0.3999, 0.3402, 0.8954], ["O", 0.1351, 0.6318, 0.4306], ["O", 0.8107, 0.6877, 0.7316], ["Al", 0.5937, 0.7808, 0.9094], ["O", 0.6904, 0.5739, 0.6566], ["O", 0.5502, 0.224, 0.5218], ["Al", 0.2866, 0.4257, 0.9113], ["O", 0.1845, 0.992, 0.6025], ["O", 0.3811, 0.0738, 0.5026], ["O", 0.1174, 0.342, 0.834], ["Al", 0.4568, 0.7337, 0.6084], ["O", 0.7104, 0.7668, 0.9416], ["Al", 0.5458, 0.8133, 0.8143], ["Al", 0.9699, 0.6743, 0.6178], ["Al", 0.8375, 0.2423, 0.7876], ["Si", 0.4591, 0.0344, 0.905], ["Si", 0.5632, 0.9192, 0.7007], ["Al", 0.3295, 0.5208, 0.6458], ["Si", 0.1129, 0.9818, 0.5623], ["Al", 0.2657, 0.4027, 0.5549], ["O", 0.4326, 0.9521, 0.7182], ["O", 0.1675, 0.7477, 0.9063], ["O", 0.8183, 0.0886, 0.7974], ["O", 0.9642, 0.9211, 0.8306], ["O", 0.9281, 0.6384, 0.6693], ["O", 0.5967, 0.6967, 0.781], ["Al", 0.5705, 0.6312, 0.6803], ["O", 0.7766, 0.1921, 0.9081], ["Al", 0.8253, 0.7191, 0.5056]]}, "definitions": "The barrier for holes is the channel's valence edge less the insulator's, and that for electrons is the insulator's conduction edge less the channel's. By our own rule, the glass's valence edge passes over one filled level for every 20 anions, which in oxides usually puts it 0.2 to 0.7 eV under the highest, and with nitrogen can put it further. Its conduction edge passes over up to as many empty levels that are spread over fewer than ten atoms.", "run_times": ["r²SCAN and HSE06 on the channel's crystal in our DFT code (8 atoms): 44 s on 16 vCPUs (Intel Xeon).", "melt, quench and vibrations of the glass with PET-MAD, 6 runs (122 atoms): 1,939 to 2,261 s each on 4 vCPUs (AMD EPYC, Intel Xeon).", "r²SCAN relaxation of the glass in our DFT code, 6 runs (122 atoms): 97 to 336 s each on 16 vCPUs (AMD EPYC, Intel Xeon).", "levels of the glass in our DFT code, once with HSE06 and twice with dielectric-dependent PBE0, 6 runs (122 atoms): 254 to 381 s each on 16 vCPUs (Intel Xeon).", "melt and quench of the insulator on the channel with PET-MAD, 10 runs (255 atoms): 656 to 3,814 s each on 16 vCPUs (AMD EPYC, Intel Xeon).", "r²SCAN relaxation of the stack in our DFT code, 10 runs (255 atoms): 214 to 877 s each on 16 vCPUs (AMD EPYC, Intel Xeon)."]}